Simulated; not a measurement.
{"material": "AuSn₂ with Co on 3 of 8 Au sites and Pb on 2 of 16 Sn sites", "family": "alloyed compounds of solder joints and wire bonds", "design": {"compound": "AuSn2", "pad_additive": "Co", "pad_percent": 40, "solder_additive": "Pb", "solder_percent": 10}, "formula": "Au5Co3Sn14Pb2", "started_from": "a measured structure of the plain compound (Zeitschrift für Naturforschung B 61, 108, 2006; Crystallography Open Database 7209398)", "space_group_of_that_start": "Pbca", "method": "r²SCAN, at 0 K, with the cell and atoms relaxed and without spin–orbit coupling", "check_against_measurements": {"summary": "For plain compounds the change of volume passed its check against diffraction, where differences between two missed by 1.6 percentage points (root mean square, 106 crystals), or 2.1 for those of Fe and Co (19). So did an additive's effect on it in alloys without Fe or Co, missing by 0.8 in 10 series. The heat was compared with calorimetry on 52 crystals, and on 11 additions, whose effects it missed by 3.7 kJ for each mole of atoms, against a bar of 2.5, and the energy above rivals is unchecked.", "properties": {"change of volume": {"bar": "missed, with an error in an additive's effect of 1.01 percentage points in alloys with Fe or Co, the only ones that missed, against a bar of 1 and 1.7 for predicting no change", "least_change_taken_as_resolved": "2.2 percentage points"}, "heat of reaction": {"bar": "missed, with an error in a change of 11 kJ for each mole of atoms, against a bar of 8 and 27 for predicting no change", "least_change_taken_as_resolved": "11.1 kJ/mol of atoms"}}}, "warnings": "The compound is in the lowest of the ordered structures that were tried, which isn't always the one that is known, and it may form only when hot or under pressure. Most measured compounds of Cu, Ni, Fe and Co give out more heat than is calculated, so a positive heat needn't mean that one doesn't form. The rivals are the elements and a list of binary compounds, calculated in the same way, with no solid solutions or ternary compounds. Phonons aren't tested.", "volume_change_on_forming_from_the_solid_elements_percent": -2.51, "heat_of_formation_kJ_per_mole_of_atoms": -6.32, "energy_above_its_rivals_kJ_per_mole_of_atoms": 4.31, "rivals_lowest_mixture_by_shares_of_the_atoms": {"Sn": 0.042, "Pb": 0.083, "AuSn2": 0.625, "CoSn": 0.25}, "largest_move_of_an_atom_on_relaxing_angstrom": 0.59, "largest_strain_of_the_cells_shape_percent": 3.9, "passes_the_test_of_stability": true, "test_of_stability": "On relaxing, no atom moves by over 0.6 Å and the cell's shape strains by at most 12%. The crystal also lies at most 5 kJ for each mole of atoms above its rivals, or, if the compound without additives already lies above its own rivals, at most 5 kJ more than that.", "volume_cubic_angstrom_per_atom": 23.062, "density_g_per_cm3": 9.714, "structure_before_relaxing": {"cell_angstrom": [[6.837, 0.0, 0.0], [0.0, 6.949, 0.0], [0.0, 0.0, 11.6689]], "symbols": ["Au", "Au", "Au", "Au", "Au", "Co", "Co", "Co", "Sn", "Sn", "Sn", "Sn", "Sn", "Sn", "Sn", "Sn", "Sn", "Sn", "Sn", "Sn", "Sn", "Sn", "Pb", "Pb"], "fractional_positions": [[0.0118, 0.1081, 0.1165], [0.9882, 0.8919, 0.8835], [0.4882, 0.8919, 0.6165], [0.5118, 0.1081, 0.3835], [0.5118, 0.3919, 0.8835], [0.4882, 0.6081, 0.1165], [0.9882, 0.6081, 0.3835], [0.0118, 0.3919, 0.6165], [0.1291, 0.0278, 0.6723], [0.8709, 0.9722, 0.3277], [0.3709, 0.9722, 0.1723], [0.6291, 0.0278, 0.8277], [0.6291, 0.4722, 0.3277], [0.3709, 0.5278, 0.6723], [0.8709, 0.5278, 0.8277], [0.1291, 0.4722, 0.1723], [0.1474, 0.2488, 0.4106], [0.8526, 0.7512, 0.5894], [0.3526, 0.7512, 0.9106], [0.6474, 0.2488, 0.0894], [0.6474, 0.2512, 0.5894], [0.3526, 0.7488, 0.4106], [0.8526, 0.7488, 0.0894], [0.1474, 0.2512, 0.9106]]}, "structure_after_relaxing": {"cell_angstrom": [[6.6377, 0.0014, -0.0512], [0.0029, 6.904, -0.0663], [-0.0863, -0.1096, 12.0799]], "symbols": ["Au", "Au", "Au", "Au", "Au", "Co", "Co", "Co", "Sn", "Sn", "Sn", "Sn", "Sn", "Sn", "Sn", "Sn", "Sn", "Sn", "Sn", "Sn", "Sn", "Sn", "Pb", "Pb"], "fractional_positions": [[0.0024, 0.08691, 0.13763], [0.99384, 0.90205, 0.86769], [0.49194, 0.90989, 0.61756], [0.50968, 0.09761, 0.37717], [0.54032, 0.41249, 0.88531], [0.464, 0.57484, 0.10756], [0.97915, 0.58483, 0.3906], [0.02125, 0.41633, 0.6038], [0.11115, 0.07618, 0.67021], [0.88695, 0.9281, 0.33277], [0.37984, 0.92038, 0.17901], [0.61872, 0.03931, 0.82114], [0.62702, 0.4998, 0.30834], [0.37144, 0.52101, 0.67561], [0.90167, 0.51909, 0.79181], [0.13763, 0.49623, 0.20436], [0.13371, 0.2529, 0.42501], [0.87215, 0.75187, 0.5701], [0.36113, 0.76412, 0.93278], [0.62422, 0.23975, 0.09222], [0.67663, 0.27894, 0.56089], [0.3237, 0.72943, 0.43307], [0.82113, 0.71224, 0.05937], [0.15035, 0.28571, 0.95601]]}, "additives_sites": "One ordered arrangement, the lowest that the learned potential PET-MAD found on relaxing candidates. It also gave the starting volume.", "run_times": ["search of arrangements with the learned potential PET-MAD (24 atoms): 132 s on 16 vCPUs (AMD EPYC).", "r²SCAN relaxation of the cell (24 atoms): 5,248 s on 16 vCPUs (Intel Xeon).", "r²SCAN relaxation of the cell (24 atoms): 4,437 s on 60 vCPUs (AMD EPYC).", "r²SCAN bands in the DFT code (24 atoms): 181 s on 60 vCPUs (Intel Xeon)."]}